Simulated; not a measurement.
{"fragment": "CH3CH2CHC", "formula": "C4H6", "face": "Co(0001)", "about": "Part of a network of reactions for the thermal atomic layer deposition of Co on itself. The slab was cut from the crystal at rev-vdW-DF2's lattice (a = 2.478, c = 4.003 Å), and is 6.0 Å thick, with its lowest 50% of atoms held. It's a magnet in rev-vdW-DF2, with up to 1.7 μB on an atom, and the learned potentials that proposed its structures take no spin. In rev-vdW-DF2's tests of this slab with Cl, CO and an adatom, a finer k-mesh than the energies' moved an energy of adsorption by up to 0.02 eV (1.2%), a wider cell (where the site was the same) by 0.01 eV (0.7%), and more held layers by 0.02 eV (0.9%), where the percentages are of those energies' mean size. r²SCAN+rVV10 makes the clean slab a stronger magnet than rev-vdW-DF2 does (1.80 μB an atom against 1.67), and can stand apart on it: counted from CH₄ and H₂, it puts a C atom 0.67 eV higher, against at most 0.13 on the pure metals without spin.", "method": "Plane-wave PAW DFT. rev-vdW-DF2 made the structures and vibrations, from starts that learned potentials proposed, and r²SCAN+rVV10, optB88-vdW and RPBE are single points on those structures. optB88-vdW is close kin to rev-vdW-DF2, so their agreement shows little, and RPBE has no dispersion, so it binds large fragments too weakly. A star marks what is adsorbed. Each fragment is alone in its cell on a clean face, where a film that grows is crowded and rough. Energies are electronic, with no zero-point energy unless they say so. The slab is Co64, with its lowest 32 atoms held, in a cell of 0.85 nm² by 25 Å, with a dipole correction. Its k-mesh is 2×2 shifted for structures and 3×3 shifted for energies, which are extrapolated from a Gaussian smearing of 0.2 eV. Each energy had a search for lower electronic states. rev-vdW-DF2's also tested for a magnet, and the other methods have spin only where it found one. Free molecules and solids were relaxed in rev-vdW-DF2 too, in cells and meshes of their own, and each method has one cutoff for them and the slab. Atoms count as bonded within 1.22 times the sum of their covalent radii plus 0.1 Å, and hollows of different stacking aren't told apart. Wavenumbers are with the slab held still, so by the reduced mass the stretch of a bond to one of its atoms is too low, by up to about half where that atom is much the lighter.", "search": "The learned potential PET-MAD relaxed 112 starts, which were made by docking it at random sites. It then tried 64 changes to the lowest. Another learned potential relaxed 144 more starts. DFT relaxed 5 of the proposed structures.", "known_errors": ["Against 9 binding energies of H, O and small molecules on Ru, Rh and Ir, derived from measurements, the mean absolute error was 0.33 eV (29% of the mean size) in rev-vdW-DF2, 0.49 (43%) in r²SCAN+rVV10, 0.33 (29%) in optB88-vdW and 0.29 (25%) in RPBE. In rev-vdW-DF2, all of them were too strong. RPBE's error is mostly that of NH₃ and two alkanes, which it binds too weakly or not at all. In rev-vdW-DF2, 7 differences between them of over 0.2 eV (0.61 on average) were 25% off, and 100% had the right sign. So rev-vdW-DF2 missed our pass mark (0.2 eV and 25%, with differences under 50% off and 85% right in sign). Trends between faces are barely tested. No measured case had a halogen, a precursor or a large ligand, or was on Mo or a compound.", "A random 75 early fragments were searched again, about three times as hard and from another seed. In rev-vdW-DF2 that found a state over 0.1 eV lower (3% of a mean formation energy) in 6 of them, by at most 0.8 eV. The larger ones among them had had about 50 to 65 starts on PET-MAD, where later ones have 112."], "first_starts_that_became_something_else_on_PET-MAD": {"CH3CH2CC* + H*": 3, "CH3CH2CH* + C*": 1}, "formation_energy_eV": {"reaction": "4 CH4(g) → CH3CH2CHC* + 5 H2(g)", "rev-vdW-DF2": 2.96, "r²SCAN+rVV10": 3.59, "optB88-vdW": 2.97, "RPBE": 4.37, "range": "1.41 eV, 41% of their mean size (0.63 eV without RPBE)", "signs": "agree"}, "in_rev-vdW-DF2": {"bonded": "C to 3 Co; C to 1 Co", "bonds_to_the_slab_Å": {"C1–Co(s)": [1.87, 1.88, 1.91], "C2–Co(s)": [2.23]}, "own_bonds_Å": {"C1–C2": 1.39, "C2–C4": 1.51, "C4–C7": 1.53}, "bader_charge_e": -0.52, "bader_charges_e": {"C1": -0.53, "C2": -0.09, "C4": 0.06, "C7": 0.03}, "work_function_eV": {"clean": 5.21, "with_it": 4.6}, "d_band_centre_of_the_bonded_atoms_when_clean_eV": -1.39, "moment_of_the_cell_μB": {"clean": 106.89, "with_it": 105.11}, "largest_move_of_a_slab_atom_Å": 0.09, "wavenumbers_cm-1": "67 76 117 180 215 234 342 396 457 573 748 784 862 1005 1035 1070 1205 1221 1280 1353 1391 1402 1422 1432 2862 2877 2908 2972 2981 3013", "poses_and_their_eV_above_it_on_the_structures_mesh": [["C to 3 Co; C to 1 Co", 0.0], ["C to 3 Co; C to 1 Co", 0.05], ["C to 3 Co; C to 1 Co", 0.11]], "structure_Å": "C1 0.00 0.00 1.23; C2 -0.03 0.97 2.22; H3 -1.01 1.22 2.66; C4 1.15 1.40 3.06; H5 1.11 0.82 4.00; H6 2.09 1.11 2.55; C7 1.16 2.89 3.39; H8 0.22 3.20 3.87; H9 2.00 3.14 4.06; H10 1.28 3.50 2.47; Co(s) -1.27 -0.74 0.06; Co(s) 1.25 -0.74 0.05; Co(s) -0.02 1.50 0.05"}, "run_times": ["a search for a fragment's poses with the learned potential PET-MAD (74 atoms): 386 s on 16 vCPUs (Intel Xeon).", "relaxations with a learned potential, and not DFT (74 atoms): 17 s on one shared H100.", "rev-vdW-DF2 relaxation of a slab, 6 runs (64 to 74 atoms): 82 to 719 s each on 16 vCPUs (AMD EPYC, Intel Xeon).", "rev-vdW-DF2 single point on a slab, with a search for lower electronic states, 3 runs (64 to 74 atoms): 125 to 431 s each on 16 vCPUs (AMD EPYC, Intel Xeon).", "r²SCAN+rVV10 single point on a slab, with a search for lower electronic states, 2 runs (64 to 74 atoms): 301 to 372 s each on 16 vCPUs (AMD EPYC).", "optB88-vdW single point on a slab, with a search for lower electronic states, 2 runs (64 to 74 atoms): 136 to 811 s each on 16 vCPUs (AMD EPYC, Intel Xeon).", "RPBE single point on a slab, with a search for lower electronic states, 2 runs (64 to 74 atoms): 103 to 144 s each on 16 vCPUs (AMD EPYC).", "rev-vdW-DF2 force constants of an adsorbate by finite differences in the DFT code, 2 runs (74 atoms): 742 to 1,394 s each on 16 vCPUs (AMD EPYC, Intel Xeon)."]}